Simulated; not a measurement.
{"formula": "LaInGeS4", "space_group": "P2_1", "property": "point defect", "of": {"defect": "Yb on La's site"}, "method": {"name": "r²SCAN+rVV10 supercell at one k-point, searched from several starting structures in PBEsol, corrected for its size, and set against HSE06's band edges", "program": "VASP 6.6.1, with our DFT code for the band edges and the permittivity, and pydefect 0.10.1 for the correction", "known_error": "Levels of a 4f shell weren't checked against measurement, but in r²SCAN Eu's lay 1.1 and 2.9 eV nearer the valence band, in two crystals, than an empirical model of spectra puts them; formation energies were 0.5 eV off for Schottky and Frenkel pairs, nearly all in halides, and a like calculation of neutral oxygen vacancies was 0.8 eV off."}, "notes": ["Charges from +3 to −1 were calculated, in a supercell of 56 atoms whose images lie 11.3 Å apart. There, at one mean-value k-point, away from Γ, VASP relaxed 15 defect structures with PBEsol, and then, with r²SCAN+rVV10, the best at each charge that the defect held. A relaxation stops, often at its first step in the second functional, once it is predicted to gain under 4 meV more in the first or 8 meV in the second, and that gain is counted. One that runs out of steps may have up to 50 meV left. The size correction (after Kumagai and Oba) uses a static permittivity of 15.1 to 19.4 by axis.", "Only the nearest neighbours are listed, so longer bonds may be left out.", "The remaining notes are on the crystal's structure and ground state.", "The gap in r²SCAN+rVV10 is typically 20 to 30% too narrow, by our tests."], "caution": "Some of these results are doubtful; see the notes after them.", "structure": {"cell": {"a": 6.658, "b": 6.712, "c": 8.517, "beta": 107.42}, "sites": [["La", "2a", 0.2355, 0, 0.0554], ["In", "2a", 0.2801, 0.0933, 0.5676], ["Ge", "2a", 0.2111, 0.5316, 0.8064], ["S", "2a", 0.0244, 0.2744, 0.2364], ["S", "2a", 0.0147, 0.2599, 0.7778], ["S", "2a", 0.4046, 0.5675, 0.0688], ["S", "2a", 0.4103, 0.5181, 0.6423]], "relaxed_in": "r²SCAN+rVV10", "starting_structure": "a calculated one from the Open Quantum Materials Database"}, "values": {"stable_charges": null, "transition_levels": null, "formation_energy_with_fermi_level_at_valence_band_top_eV": null, "formation_energy_with_fermi_level_in_mid_gap_eV": null}, "ground_state": {"method": "r²SCAN+rVV10", "program": "our DFT code", "energy_above_hull_meV_per_atom": 126, "magnetic_order": "none"}, "notes_on_the_results": {"notes": ["The band edges are HSE06's, by our DFT code, 2.2 eV apart. Aligned by the mean electrostatic potential, HSE06's valence-band top lies 0.21 eV below r²SCAN+rVV10's, and its conduction-band bottom 0.23 eV above r²SCAN+rVV10's, whose gap is 1.73 eV with the supercell's settings. Unless it is said below, a deep level stays put while those edges move, so its depth changes by that edge's shift.", "The defect's levels aren't settled, since at a charge of +3, +2, +1 and −1 a run didn't finish or didn't settle.", "The study goes on without counting those runs of the defect, so none of the numbers below is settled. That leaves no calculated state at a charge of +3 and −1, though one there may be stable. It may lie far lower, so any formation energy below may be far too high, and any charge beyond those that were calculated is a guess. The states that are counted give no level in the gap.", "At a charge of 0, with one unpaired electron and 66% of the atoms' spin on one Yb, it has 7 S at 2.80 to 2.95 Å and 2 Ge at 3.46 Å, where La had 7 S at 2.93 to 3.10 Å and 2 Ge at 3.52 Å.", "Formation energy, not settled: 0.13 eV with the Fermi level in mid-gap (0.13 eV at the valence-band top and 0.13 eV at the conduction-band bottom), under the conditions of growth that favour the defect most, with chemical potentials, counted from the elements at 0 K, of −4.48 eV for Yb and −5.63 eV for La, in equilibrium with elemental Ge, solid In₂S₃ from the Materials Project, solid InGeS₃ from our own calculations, solid La₉InGe₃S₂₁ (structure by analogy) and solid Yb₃S₄ (structure by analogy). These energies put the crystal 126 meV per atom above its competing phases of other formulas, so it is taken as level with them, which narrows the chemical potentials' range or fixes them.", "At a charge of +3, +2, +1 and −1 at least one starting structure didn't settle, or rearranged the whole cell, and is left out. Where Yb has a partly filled d or f shell, its levels are less sure, since r²SCAN misplaces such a shell. Spin–orbit coupling is left out, though it is strong in the f shell of Yb. Much of the conduction-band bottom lies on La, whose 4f levels r²SCAN+rVV10 misplaces, so the defect's levels are less sure than usual.", "The remaining notes are on the crystal's structure and ground state.", "The crystal's relaxation moved far from the starting structure."]}, "run_times": {"this_property": ["Our DFT code, r²SCAN single point (14 atoms, 24 k-points): 12 s on 4 vCPUs (AMD EPYC).", "Our DFT code, r²SCAN single point (14 atoms, 120 k-points): 12 s on 16 vCPUs (AMD EPYC).", "Our DFT code, r²SCAN single point with band energies, 2 runs (14 atoms, 24 k-points): 17 s (bands at 74 k-points) and 19 s (bands at 85 k-points) on 16 vCPUs (AMD EPYC).", "Our DFT code, r²SCAN single point with band energies (14 atoms, 60 k-points, bands at 4 k-points): 20 s on 4 vCPUs (AMD EPYC).", "Our DFT code, HSE06 single point with band energies (14 atoms, 24 k-points, bands at 4 k-points): 2.7 min on 16 vCPUs (AMD EPYC).", "Our DFT code, r²SCAN DFPT Γ-point phonons, permittivity and Born charges with their ground state (14 atoms, 48 k-points, further k-points of its own for the field's response): 83 s on 16 vCPUs (AMD EPYC).", "pydefect, finite-size charge corrections, 4 runs: 2 s each on 4 vCPUs (AMD EPYC), summing to 8 s.", "Its runs, timed or not, include those on the perfect crystal, and any on an element, but not those behind its hull of competing phases."]}}